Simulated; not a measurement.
{"step": "H2* → 2 H*", "covered_by": "Me-amd*, 4 in the cell, or 2.5 a nm²", "abbreviations": {"Me-amd": "N,N'-dimethylacetamidinate, C4H9N2"}, "face": "Rh(111)", "about": "Part of a network of reactions for the thermal atomic layer deposition of Rh on itself. The slab was cut from the crystal at rev-vdW-DF2's lattice (a = 3.811 Å), and is 6.6 Å thick, with its lowest 50% of atoms held. In rev-vdW-DF2's tests of this slab with Cl, CO and an adatom, a finer k-mesh than the energies' moved an energy of adsorption by up to 0.01 eV (0.6%), a wider cell (where the site was the same) by 0.04 eV (2.1%), and more held layers by 0.06 eV (3.0%), where the percentages are of those energies' mean size. The clean slab has no moment in rev-vdW-DF2, but r²SCAN+rVV10 has a magnetic state that is 3 meV an atom lower, which isn't used.", "method": "Plane-wave PAW DFT in our DFT code. rev-vdW-DF2 made the structures and vibrations, from starts that learned potentials proposed, and r²SCAN+rVV10, optB88-vdW and RPBE are single points on those structures. optB88-vdW is close kin to rev-vdW-DF2, so their agreement shows little. RPBE has no dispersion, so it binds large fragments too weakly, to the slab and to each other. A star marks what is adsorbed. Energies are electronic, with no zero-point energy unless they say so. PET-MAD ran with D3 dispersion. The slab is Rh100, with its lowest 50 atoms held, in a cell of 1.57 nm² by 25 Å, with a dipole correction. Its k-mesh is 2×2 shifted for structures and 3×3 for energies, which are extrapolated from a Gaussian smearing of 0.2 eV. Each energy had a search for lower electronic states. rev-vdW-DF2's also tested for a magnet, and the other methods have spin only where it found one. In a bond or a structure the slab's atoms are marked (s) and the layer's (l), and z is from the slab's highest atom under the layer alone. Atoms count as bonded within 1.22 times the sum of their covalent radii plus 0.1 Å, and hollows of different stacking aren't told apart. Wavenumbers are with the slab held still, so by the reduced mass the stretch of a bond to one of its atoms is too low, by up to about half where that atom is much the lighter. The layer is held still too, so the stretch of a heavy atom's bond to one of its light atoms can be several times too low. The layer's copies are spectators, and whatever the equation names is added to them. Every structure has that same count, which stay whole on the slab but are arranged anew, and its energy is taken against the layer alone, as its own search arranged it, which needn't be the lowest way. What is added can squeeze the spectators into the rest of a small cell, which can cost more than on a wide face at this coverage. Only a metal atom that is added, bare or in a complex, may bond to spectators, and not if one of its ligands is their like. Any other bond to one counts as another species, and so as another step. Whether such a layer would form, or last at a process's temperature, isn't tested here. Each reactant and product is at its lowest found, in a cell of its own with the whole layer. But H2* was sought by landing the free molecule, so a lower form may lie behind a barrier. A path may pass through such a form, and the values still count from the given one.", "the_layer_alone_in_rev-vdW-DF2": {"copies_by_their_bonds": {"N to 1 Rh (×2)": 4}}, "search": "The learned potential PET-MAD began 18 scans and 40 guesses with the bonds half made, tried tops in 64 further arrangements of the spectators, and refined the lowest. DFT tried 3 of its lowest paths, and a lower one may exist. Moves between sites, of the spectators too, are taken to be faster than the step.", "known_errors": ["Against 15 barriers of small molecules on Ru, Rh, Ir and NiAl, derived from measurements (three are those of functionals that match molecular beams, one of them RPBE), the mean absolute error was 0.41 eV (46% of the mean size) in rev-vdW-DF2, 0.50 (55%) in r²SCAN+rVV10, 0.35 (39%) in optB88-vdW and 0.16 (18%) in RPBE. On average rev-vdW-DF2 put the 7 from the gas 0.56 eV (77%) too low, the 5 splittings on the surface 0.29 eV (31%) too low and the 3 recombinations 0.28 eV (22%) too high. In rev-vdW-DF2, 29 differences between them of over 0.2 eV (0.87 on average) were 58% off, and 86% had the right sign. So rev-vdW-DF2 missed our pass mark (0.2 eV and 25%, with differences under 50% off and 85% right in sign). RPBE met it. Trends between faces are barely tested. No measured case had a halogen, a precursor or a large ligand, or was on Mo or a silicide.", "That check is of clean faces. Among spectators only two values were checked, water's binding among O on Ru and CO's barrier to burning among O on Rh (with 0.44 of a layer, against the measured 0.5), and the mean absolute error was 0.18 eV (20% of the mean size) in rev-vdW-DF2, 0.33 (37%) in r²SCAN+rVV10, 0.18 (21%) in optB88-vdW and 0.27 (30%) in RPBE. These are too few for a pass.", "A lower arrangement may exist. A fragment that is no step's reactant has seldom had such a start.", "Of 161 random states and tops on covered faces, a search twice as long from another seed found one lower by over 0.1 eV for 29 (18%), by 1.12 eV at most, and only a higher one for 25. It found one for 1 of the 2 that had none.", "In 14 random cases with no spin in the narrower cells, VASP's r²SCAN+rVV10 gave the saddles' heights over their two ends within 0.008 eV of this program's on average (1.0% of their mean size), and 0.04 eV at worst."], "outcome": "The top is a saddle that was converged on DFT's forces, with a negative curvature along its mode. DFT relaxations from its two sides gave the structures before and after it. Those could stop at 0.05 eV/Å, so either may be a shelf and no true minimum.", "top_above_the_reactants_eV": {"covered": {"rev-vdW-DF2": 0.01, "r²SCAN+rVV10": 0.01, "optB88-vdW": 0.03, "RPBE": 0.02, "range": "0.02 eV, of values near zero (0.02 eV without RPBE)"}, "clean": {"rev-vdW-DF2": 0.02, "r²SCAN+rVV10": 0.01, "optB88-vdW": 0.04, "RPBE": 0.03}}, "top_above_the_free_molecule_eV": {"covered": {"rev-vdW-DF2": -0.34, "r²SCAN+rVV10": -0.52, "optB88-vdW": -0.26, "RPBE": -0.01, "range": "0.51 eV, 181% of their mean size (0.26 eV without RPBE)", "signs": "too near zero to tell"}, "clean": {"rev-vdW-DF2": -0.45, "r²SCAN+rVV10": -0.64, "optB88-vdW": -0.35, "RPBE": -0.19}}, "top_above_the_products_eV": {"covered": {"rev-vdW-DF2": 0.67, "r²SCAN+rVV10": 0.72, "optB88-vdW": 0.63, "RPBE": 0.67, "range": "0.09 eV, 13% of their mean size (0.09 eV without RPBE)"}, "clean": {"rev-vdW-DF2": 0.59, "r²SCAN+rVV10": 0.63, "optB88-vdW": 0.57, "RPBE": 0.55}}, "reaction_energy_eV": {"covered": {"rev-vdW-DF2": -0.66, "r²SCAN+rVV10": -0.71, "optB88-vdW": -0.6, "RPBE": -0.65, "range": "0.11 eV, 17% of their mean size (0.11 eV without RPBE)", "signs": "agree"}, "clean": {"rev-vdW-DF2": -0.57, "r²SCAN+rVV10": -0.62, "optB88-vdW": -0.53, "RPBE": -0.53}}, "rise_of_the_top_from_the_clean_face_eV": {"rev-vdW-DF2": 0.1, "r²SCAN+rVV10": 0.12, "optB88-vdW": 0.09, "RPBE": 0.18, "range": "0.09 eV, 73% of their mean size (0.03 eV without RPBE)", "signs": "agree"}, "entrance": "PET-MAD pressed the molecule through the layer onto the slab and lifted it off in several ways, and DFT relaxed only the highest point of the lowest one or two, with the height of its centre held and springs that keep its bonds from stretching far, which can raise it. A point whose layer then moved by over 0.8 Å is passed over, so the easiest way in may be lower. It lay 6.4 Å from the slab, and at -0.02 eV against the free molecule in rev-vdW-DF2. So no clear barrier over the gas was seen, but the potential may hide one further in. The layer moved by up to 0.3 Å in that relaxation, so a point further in may lie higher.", "rates": {"about": "By transition-state theory, at kT/h over the highest in free energy of the top and the two sides, with no tunnelling, diffusion or count of equivalent paths. Where two fragments meet, a constant is per site, and is to be multiplied by both coverages. The adsorbate's atoms vibrate harmonically on a rigid slab, with imaginary modes and those under 50 cm⁻¹ raised to that, which understates the entropy of what is loosely bound. They leave out the layer's own vibrations and the entropy of its arrangements.", "°C": [200, 300, 400], "forward": "In every method its free energy only falls, so it's at the theory's ceiling of kT/h, about 1e13 per s.", "backward": {"rev-vdW-DF2_zero_point_change_to_the_top_eV": -0.03, "rev-vdW-DF2_prefactor_over_the_top_at_300_°C_per_s": "6.3e+13", "log10_rate_constant_per_s": {"rev-vdW-DF2": [6.2, 7.6, 8.6], "r²SCAN+rVV10": [5.6, 7.1, 8.2], "optB88-vdW": [6.8, 8.1, 9.1], "RPBE": [6.3, 7.7, 8.7], "range": [1.2, 1.0, 0.9], "range_without_RPBE": [1.2, 1.0, 0.9]}}, "from_the_gas": {"about": "Of an ideal gas that is trapped at every collision, and then either leaves or takes this step, on 15 sites a nm². It assumes a free way to where the path begins, which may be a ready hole in the layer, so the real chance may be orders of magnitude lower.", "collisions_per_site_and_s_at_10_Pa": [57000.0, 52000.0, 48000.0], "log10_chance_per_collision_if_the_way_in_is_free": {"rev-vdW-DF2": [0.0, 0.0, 0.0], "r²SCAN+rVV10": [0.0, 0.0, 0.0], "optB88-vdW": [0.0, -0.1, -0.1], "RPBE": [-1.4, -1.3, -1.2], "range": [1.4, 1.3, 1.2], "range_without_RPBE": [0.0, 0.1, 0.1]}}}, "in_rev-vdW-DF2": {"apart": {"H2*": "H to 1 Rh (×2)", "H*": "H to 3 Rh"}, "along_the_path": {"before": {"eV_against_the_top_on_the_structures_mesh": -0.01, "parting_H1–H2_Å": 0.96, "bonded": "H to 1 Rh (×2)"}, "top": {"eV_against_the_top_on_the_structures_mesh": 0.0, "parting_H1–H2_Å": 1.12, "bonded": "H to 1 Rh (×2)"}, "after": {"eV_against_the_top_on_the_structures_mesh": -0.67, "parting_H1–H2_Å": 2.77, "bonded": "H to 3 Rh (×2)"}}, "at_the_top": {"bonds_to_the_slab_Å": {"H1–Rh(s)": [1.62], "H2–Rh(s)": [1.62]}, "bader_charge_e": -0.03, "bader_charges_e": {"H1": -0.02, "H2": -0.01}, "work_function_eV": {"the_layer_alone": 3.09, "with_it": 3.07}, "wavenumbers_cm-1": "633i 147 237 355 1903 1934", "to_the_nearest_spectators_Å": ["H1–N(l) 2.76", "H2–H(l) 3.58", "H1–H(l) 3.74"], "structure_Å": "H1 0.00 0.00 1.56; H2 0.45 1.02 1.47; Rh(s) 0.33 0.32 0.02; N(l) 1.92 -1.93 2.02; H(l) 1.66 3.92 3.20; H(l) -2.10 -2.67 3.13"}}, "notes": ["Some of the clean face's values are from a cell of another width."], "doubts": ["Some of these results are doubtful; see the notes after them."], "notes_on_the_results": {"doubts": ["On PET-MAD 7 of 56 starts of H2* broke up, so it may split where it reaches the slab, as most of those starts put it in a ready hole in the layer. Its state is only the lowest that stayed whole.", "On PET-MAD 30 of 40 starts of H2* on the clean face broke up, so it may split as it lands. Its state is only the lowest that stayed whole."]}, "run_times": ["a search for a fragment's layers with the learned potential PET-MAD (220 atoms): 6,507 s on 16 vCPUs (AMD EPYC).", "anneals by molecular dynamics, and relaxations with a learned potential, and not DFT (160 atoms): 91 s on one shared H100.", "relaxations with a learned potential, and not DFT (160 atoms): 2 s on one shared H100.", "rev-vdW-DF2 relaxation of a slab in our DFT code, 4 runs (160 atoms): 304 to 665 s each on 16 vCPUs (AMD EPYC).", "rev-vdW-DF2 single point on a slab in our DFT code, with a search for lower electronic states, 3 runs (160 to 162 atoms): 145 to 1,406 s each on 16 vCPUs (AMD EPYC, Intel Xeon).", "a search for a fragment's poses with the learned potential PET-MAD (102 atoms): 311 s on 16 vCPUs (AMD EPYC).", "a search for a step's saddles with the learned potential PET-MAD, 2 runs (102 to 162 atoms): 1,253 to 2,212 s each on 16 vCPUs (AMD EPYC).", "a search for a fragment's poses among spectators with the learned potential PET-MAD (162 atoms): 1,445 s on 16 vCPUs (Intel Xeon).", "rev-vdW-DF2 search for a saddle and its ends in our DFT code, with the learned potential PET-MAD choosing the steps (162 atoms): 1,754 s on 16 vCPUs (AMD EPYC).", "r²SCAN+rVV10 single point on a slab in our DFT code, with a search for lower electronic states, 2 runs (160 to 162 atoms): 426 to 909 s each on 16 vCPUs (AMD EPYC, Intel Xeon).", "optB88-vdW single point on a slab in our DFT code, with a search for lower electronic states, 2 runs (160 to 162 atoms): 123 to 194 s each on 16 vCPUs (AMD EPYC, Intel Xeon).", "RPBE single point on a slab in our DFT code, with a search for lower electronic states, 2 runs (160 to 162 atoms): 125 to 175 s each on 16 vCPUs (AMD EPYC, Intel Xeon).", "rev-vdW-DF2 force constants of an adsorbate by finite differences in our DFT code (162 atoms): 382 s on 16 vCPUs (AMD EPYC)."]}